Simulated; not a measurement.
{"title": "Diffusion of Al through HfC, by C vacancies", "series": ["Al in conducting carbides, on a non-metal's site", "Guests in HfC, on the C site"], "method": "Plane-wave PAW DFT in our DFT code, in a neutral periodic cell of the ideal crystal, of fixed size, at 0 K, with no zero-point energy or spin–orbit coupling. The learned potential PET-OMat-S 1.0 proposed starting structures, and gives none of the values. r²SCAN relaxed them with quicker settings: a 2×2×2 k-mesh, a smearing of 0.2 eV, coarser grids, larger cores for a host's late metals, and plane waves that fade out around 390 eV. r²SCAN's energies are single points at those structures, on a 5×5×5 mesh (interpolated from a coarser one) with that cutoff at 390 eV and a search for lower electronic and magnetic states, and are extrapolated from a smearing of 0.1 eV to none. PBEsol, RPBE and optB86b-vdW gave single points on the coarse mesh, with spin only where r²SCAN has moments and with those structures stretched to each one's own lattice, and take r²SCAN's correction for the mesh. HSE06 did likewise at r²SCAN's lattice, for r²SCAN's lowest form and highest saddle alone, though a hybrid on so coarse a mesh is unreliable in a conductor.", "search": "The potential found 8 forms and tried 37 paths between them. r²SCAN then made 8 relaxations, screened the saddles that could matter by single points, and made 3 climbing-image elastic bands, from bent starts. No saddle's vibrations were calculated. The search allows one vacancy, within 6.0 Å of the guest, and at most one host atom on a wrong site, so it leaves out clusters of vacancies. This is diffusion through the perfect lattice, while in a real film grain boundaries are often much faster.", "definitions": "The migration barrier is the highest saddle of the lowest path found on which the guest can travel without end, over the defect's lowest form. The pair has to travel as a whole, so the vacancy must also get round the guest, or leave it and come back. A binding energy is positive where the two attract. The activation energies are the highest saddle over the lone guest on its site, with and without the cost of making the vacancy, and hold at low temperature while few guests are paired. But where a vacancy costs less than the binding energy, most guests on these sites are paired in equilibrium, so the one with equilibrium vacancies counts from the pair, and equals the migration barrier. Clusters aren't allowed for. A guest that prefers another sort of site has to pay that difference too. A removed host atom goes to a reservoir at either of two limits. Each is where the host meets that pure element (hexagonal close-packed Hf; diamond) or, if that comes first, where the other element's vacancies cost nothing. Each method has its own limits, which are named as in r²SCAN. These are outer bounds, which ignore antisites, the host's other compounds and any that the guest would form. A relaxation volume is by how much the defect would swell a free crystal, and directions are on the conventional cell's three axes.", "known_errors": "Against measurements, the main method's activation energies with equilibrium vacancies, taken at a pure element's chemical potential or midway between the two and not at these records' narrower limits, were 51% off on average (2.25 eV, and at worst 101% too high, for Mo in MoSi₂) for 10 cases in TiC, ZrC, NbC, NiAl, MoSi₂, TiSi₂, CoSi₂ and TiN, and 9 were too high. That misses our mark for the values. The other functionals erred alike. The cell's size and the search's limits explain a part. The rest, which wasn't tested, is probably that real samples are off stoichiometry, and diffuse by clusters of defects or along boundaries. So diffusion in a real film may be many decades faster. The barrier wasn't checked apart from the other terms. In tests, a final mesh 1.6 times as dense moved 9 barriers by 0.01 eV on average (0.4% of their size, and 0.03 eV at most), and 21 vacancies' formation energies by 0.03 eV on average (1.4% of their size, and 0.13 eV at most). Cells of twice the size moved 14 barriers by 0.09 eV on average (3.0% of their size, and 0.39 eV at most), and 12 vacancies' formation energies by 0.07 eV on average (2.3% of their size, and 0.29 eV at most). VASP in our DFT code's place moved 7 barriers by 0.01 eV on average (0.3% of their size, and 0.02 eV at most), and 4 vacancies' formation energies by 0.01 eV on average (0.3% of their size, and 0.02 eV at most). The search can miss a lower path or form. Of 53 routes that a test searched again, twice as hard and with other potentials, 4 ended with a saddle or a resting form over 0.1 eV lower, and 2 with one that much higher, by up to 23% of the barrier. Binding energies are less sure in proportion. The denser mesh moved 7 of them by 0.03 eV on average (9% of their size, and 0.06 eV at most), and the larger cells moved 10 by 0.04 eV (10%, and 0.14 eV at most).", "host": {"name": "HfC", "structure": "rock salt", "space_group": "Fm-3m (225)", "r²SCAN lattice constants, Å": [4.641, 4.641, 4.641], "r²SCAN bulk modulus, GPa": 245, "supercell": "128 sites, at least 13.13 Å from their images", "formation energy, eV per atom": {"r²SCAN": -1.14, "PBEsol": -1.0, "RPBE": -0.97, "optB86b-vdW": -1.05}, "r²SCAN mean Bader charges, e": {"Hf": 2.07, "C": -2.07}, "r²SCAN chemical potentials, in eV from the pure elements'": {"Hf-rich (where C vacancies cost nothing)": {"Hf": -0.84, "C": -1.44}, "C-rich": {"Hf": -2.28, "C": 0.0}}}, "values": {"migration barrier, eV": {"r²SCAN": 3.01, "PBEsol": 2.91, "RPBE": 2.72, "optB86b-vdW": 2.97, "HSE06": 2.87}, "vacancy's formation energy, eV": {"against pure C": {"r²SCAN": 1.44, "PBEsol": 1.22, "RPBE": 1.12, "optB86b-vdW": 1.42}, "Hf-rich (where C vacancies cost nothing)": {"r²SCAN": 0.0, "PBEsol": 0.0, "RPBE": 0.0, "optB86b-vdW": 0.0}, "C-rich": {"r²SCAN": 1.44, "PBEsol": 1.22, "RPBE": 1.12, "optB86b-vdW": 1.42}}, "activation energy with equilibrium vacancies, eV": {"Hf-rich (where C vacancies cost nothing)": {"r²SCAN": 3.01, "PBEsol": 2.91, "RPBE": 2.72, "optB86b-vdW": 2.97}, "C-rich": {"r²SCAN": 4.37, "PBEsol": 4.02, "RPBE": 3.75, "optB86b-vdW": 4.28}}, "binding energy of the lowest pair, eV": {"r²SCAN": 0.09, "PBEsol": 0.1, "RPBE": 0.09, "optB86b-vdW": 0.1}, "activation energy at a fixed concentration of vacancies, eV": {"r²SCAN": 2.92, "PBEsol": 2.81, "RPBE": 2.63, "optB86b-vdW": 2.87}, "r²SCAN binding energy of a pair 5.68 Å apart, eV": 0.07, "the path's highest hop that moves the guest": {"in which": "the guest moves 3.14 Å", "its top over the lowest pair, eV": {"r²SCAN": 1.49, "PBEsol": 1.68, "RPBE": 1.5, "optB86b-vdW": 1.7}}, "directions": "That barrier is for travel in all three dimensions.", "agreement": "r²SCAN, PBEsol, RPBE and optB86b-vdW put the migration barrier from 2.72 to 3.01 eV, a spread of 10% of r²SCAN's value."}, "rates": {"about": "Each is log₁₀ of a rate in s⁻¹, as ν exp(−E/kT) with that functional's energy. ν is 16 THz, the frequency in a sine-shaped well of the limiting hop's r²SCAN height, length and mass. That leaves out the entropy and the number of equivalent hops, which can add two or more decades, and an error of 0.1 eV is 0.75 decades at 400 °C.", "one pair's passages over the highest saddle": {"100 °C": {"r²SCAN": -27.5, "PBEsol": -26.0, "RPBE": -23.5, "optB86b-vdW": -26.9}, "400 °C": {"r²SCAN": -9.3, "PBEsol": -8.5, "RPBE": -7.1, "optB86b-vdW": -9.0}, "800 °C": {"r²SCAN": -0.9, "PBEsol": -0.4, "RPBE": 0.5, "optB86b-vdW": -0.7}}}, "the lowest form, in r²SCAN": {"form": "The guest is on a site of C, 0.07 Å from its centre. Empty site: C (3.2 Å from the guest).", "guest's nearest atoms' distances, Å": {"Hf": [2.51, 2.51, 2.52, 2.52, 2.56, 2.56], "C": [3.25, 3.25, 3.25, 3.25]}, "guest's moment, μB": 0.0, "relaxation volume, Å³": 13.0, "atoms around the guest (x y z from it, Å)": "Hf 0.00 -0.16 2.50; Hf 0.00 2.50 -0.16; Hf -2.52 -0.05 -0.05; Hf 2.52 -0.04 -0.05; Hf 0.00 -2.56 -0.05; Hf 0.00 -0.05 -2.56; C -2.32 -0.04 2.28; C -2.31 2.28 -0.04; C 2.32 -0.04 2.28; C 2.32 2.28 -0.04; C 0.00 -2.36 2.30; C 0.00 2.30 -2.36; C -2.33 -2.38 -0.05; C -2.33 -0.05 -2.38; C 2.33 -2.38 -0.05; C 2.33 -0.05 -2.38; C 0.00 -2.38 -2.38"}, "the highest saddle, in r²SCAN": {"on a hop in which": "an atom of C moves 2.12 Å", "that atom's nearest atoms' distances, Å": {"Al": [1.95], "Hf": [2.15, 2.18, 2.19], "C": [2.16]}, "guest's nearest atoms' distances, Å": {"C": [1.95], "Hf": [2.5, 2.51, 2.53, 2.53]}, "guest's Bader charge, e": 0.3, "guest's Bader volume, Å³": 12.6, "guest's moment, μB": 0.0, "relaxation volume, Å³": 18.9, "atoms around the guest (x y z from it, Å)": "C 1.21 1.26 0.87; Hf 2.49 -0.25 -0.04; Hf -0.30 2.49 -0.05; Hf -0.09 -0.11 -2.52; Hf -0.17 -0.11 2.52; Hf -0.07 -2.58 0.01; Hf -2.58 -0.10 0.00; C 2.25 -0.10 -2.28; C -0.08 2.23 -2.31; C -0.06 2.22 2.33; C 2.26 -2.44 0.02; C -2.47 2.25 0.00; C -2.39 -0.10 2.35; C -2.42 -0.10 -2.33; C -0.07 -2.41 2.34; C -0.08 -2.43 -2.32; C -2.41 -2.42 0.01"}, "path": {"about": "Energies here are r²SCAN's with the quicker settings, over form A, which is the lowest with the final ones. These hops can be repeated without end, and each round advances the guest by 1.64 Å along [1 1 0] on average.", "forms": {"A": {"energy, eV": 0.0, "form": "The guest is on a site of C, 0.07 Å from its centre. Empty site: C (3.2 Å from the guest)."}, "B": {"energy, eV": 2.27, "form": "The guest is on a site of C, 0.09 Å from its centre. Empty or shared sites: C (3.2 Å from the guest), C (3.2 Å from the guest). An atom of C (2.0 Å from the guest) lies off the sites, 1.52 Å from an atom of C."}}, "hops": [{"from": "A", "to": "B", "in which": "an atom of C moves 2.12 Å", "top, eV": 2.97}, {"from": "B", "to": "A", "in which": "an atom of C moves 2.12 Å", "top, eV": 2.97}, {"from": "A", "to": "A", "in which": "the guest moves 3.14 Å", "top, eV": 1.55}]}, "run_times": ["r²SCAN relaxation of the perfect supercell, in our DFT code (128 atoms): 133 s on 16 vCPUs (AMD EPYC).", "r²SCAN single points at the full cutoff, on the fine mesh with a search for lower electronic states, and on the coarse mesh, in our DFT code, 8 runs (127 to 128 atoms): 550 to 2,010 s each on 32 vCPUs (AMD EPYC, Intel Xeon).", "single points in PBEsol, RPBE, optB86b-vdW, in our DFT code, 4 runs (127 to 128 atoms): 269 to 3,052 s each on 8 vCPUs (AMD EPYC).", "relaxations of a reference crystal or molecule in each functional, in our DFT code, 8 runs (1 to 8 atoms): 4 to 22 s each on 8 vCPUs (AMD EPYC, Intel Xeon).", "a search for forms and paths with the learned potential PET-OMat-S 1.0, which only proposes structures (127 atoms): 996 s on 8 vCPUs (AMD EPYC).", "a stretch of the search for the lowest path, which is many r²SCAN relaxations and elastic bands, in our DFT code, 2 runs (127 atoms): 714 to 2,771 s each on 16 vCPUs (AMD EPYC).", "single points in HSE06, in our DFT code (127 atoms): 56 s on one H200.", "a search for single sites' forms with the learned potential PET-OMat-S 1.0, which only proposes structures, 2 runs (127 to 128 atoms): 84 to 535 s each on 4 vCPUs (AMD EPYC).", "r²SCAN relaxations of one site, in our DFT code, 2 runs (127 to 128 atoms): 105 to 248 s each on 8 vCPUs (AMD EPYC)."]}